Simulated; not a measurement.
{"formula": "KTbSnCl6", "space_group": "P-31c", "property": "effective masses", "method": {"name": "r²SCAN+rVV10 without spin–orbit coupling or phonons, as the bare bands' conductivity masses, averaged over each edge's carriers at 300 K", "program": "Our DFT code and BoltzTraP2 26.3.1"}, "notes": ["A carrier's mass is the harmonic mean over directions.", "The distance to the next band is the least at one k-point, among the states within 0.1 eV of the edge.", "Spin–orbit coupling on its heavy atoms can change the masses markedly.", "Real 4f levels, which are left out, can lie within the gap, and then take the place of a band edge.", "Coordinates of k are in the reciprocal axes of the conventional cell.", "The remaining notes are on the crystal's structure and ground state.", "Tb is calculated as trivalent, with its 4f electrons held in the core, so their moment and levels are left out. Its PAW file is pslibrary's, regenerated with an added f projector that was set by agreement with VASP.", "The gap in r²SCAN+rVV10 is usually too narrow, but the 4f levels that are left out, above all Pr's and Tb's, can really lie inside a wide gap, and make the real one narrower still.", "The ground state's values with spin–orbit coupling are our DFT code's without it, plus the changes that VASP finds in r²SCAN, since our DFT code can't add it with our PAW files that hold 4f electrons in the core."], "caution": "Some of these results are doubtful; see the notes after them.", "values": {"electron_mass_mₑ": 3.3, "electron_masses_by_direction_mₑ": {"in the ab plane": 3.2, "along c": 3.6}, "electron_density_of_states_mass_mₑ": 3.1, "effective_density_of_conduction_states_at_300_K_per_cm3": 1.4e+20, "conduction_bottom_at": "Γ", "distance_to_the_next_conduction_band_eV": 0.0, "hole_mass_mₑ": 21, "hole_masses_by_direction_mₑ": {"in the ab plane": 17, "along c": 34}, "hole_density_of_states_mass_mₑ": 22, "effective_density_of_valence_states_at_300_K_per_cm3": 2.6e+21, "valence_top_at": "near k = (0.44, −0.22, 0.07)", "distance_to_the_next_valence_band_eV": 0.0}, "structure": {"cell": {"a": 7.189, "c": 12.623}, "sites": [["K", "2b", 0, 0, 0], ["Tb", "2c", "1/3", "2/3", 0.25], ["Sn", "2d", "2/3", "1/3", 0.25], ["Cl", "12i", 0.0191, 0.3736, 0.131]], "relaxed_in": "r²SCAN+rVV10", "starting_structure": "a calculated one from the Alexandria database"}, "ground_state": {"method": "r²SCAN+rVV10", "program": "our DFT code", "energy_above_hull_meV_per_atom": 49, "magnetic_order_without_4f_moments": "none"}, "notes_on_the_results": {"notes": ["The valence band comes within 0.02 eV of its top at a point near k = (0.4, 0, 0) too.", "HSE06 puts the valence top at M, so the holes' masses may differ from these."], "on_the_method": {"known_error": "We have no test on bands as narrow as its electrons' and holes', whose masses depend strongly on the functional, and whose real carriers often hop as small polarons."}}, "run_times": {"this_property": ["Our DFT code, r²SCAN+rVV10 single point with band energies, 5 runs (18 atoms, 32 k-points): from 7 s (bands at 26 k-points) to 67 s (bands at 320 k-points) on 16 vCPUs, summing to 3.0 min.", "Our DFT code, r²SCAN+rVV10 single point with band energies (18 atoms, 32 k-points, bands at 1 k-point): 14 s on 4 vCPUs (Intel Xeon).", "BoltzTraP2, band interpolation and Boltzmann transport (18 atoms, 10 bands, 123 irreducible k-points): 6 s on 4 vCPUs (AMD EPYC).", "Together these used 49 vCPU-minutes."]}}